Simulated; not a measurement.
{"material": "ZnO with Li on 8.33% of the cation sites and Ga on 8.33% of the cation sites, stress-free", "series": ["ZnO with 4 Li on cation sites and 4 X on cation sites, in a cell of 48 formula units, stress-free: the element X changes", "ZnO with n Li on cation sites and n Ga on cation sites, in a cell of 48 formula units, stress-free: the number n changes"], "method": "Plane-wave PAW DFT in our DFT code, with static nuclei, in a neutral periodic cell of 48 formula units, Zn40Li4Ga4O48. Structures were searched with the learned potential PET-MAD, which also proposed the steps, and relaxed on r²SCAN+rVV10's forces at the k-point (¼, ¼, ¼). Values in r²SCAN, PBEsol and LDA are each relaxed again in that functional, on its own lattice, and HSE06's are single points on the r²SCAN+rVV10 structures. Energies, gaps and charges are taken on four k-points that include Γ, after a search for lower electronic states, which also tries spin in the main method, and in the others if the gap is narrow. A gap is between the last filled and the first empty level there, a defect's included. The smooth cutoff is centred at 570 eV, or 510 eV in HSE06. The cell's size and c/a are free, and it keeps its hexagonal shape. The cations are in one fixed quasi-random arrangement. Coordinations are Hoppe's effective ones, with their weighted bond lengths. The dopants' and vacancies' sites aren't searched again in the reversed state, so it can differ in energy. Uniform reversal is a climbing elastic band on which the columns of atoms along c are held in step. The atoms are otherwise free. A barrier is its top over the starting state. That top wasn't tested for a second unstable direction, so a lower way may lie beside it. The polarisation is half the charge that a reversal moves along c, by Berry phases. Those phases, and the images' and the reversed state's energies, are at (¼, ¼, ¼). The steepest slope is the field along c at which the band's own path would run downhill throughout. Nothing is relaxed in a field, so it only estimates the intrinsic coercive field. Real films switch by nuclei and moving walls, at lower fields. The free path holds no atoms, and its barrier depends on the cell's size. It was searched with PET-MAD, on which its way between the saddles rests. The other methods have only the saddle that is highest in the main one.", "known_errors": ["The checks against measurements give mean differences, for r²SCAN+rVV10 unless another method is named. Our marks were set beforehand. A value's is in brackets, and changes between compositions or stresses have to be within 50% of their size, with 80% going the right way.", "The polarisation, against the remanent one of AlScN, AlBN, AlYN, AlGdN, GaScN and ZnMgO films: 7% off on 15 values (mark 10%); the changes are 37% off; 6 of 6 go the right way. This met our marks.", "The steepest slope of a uniform reversal's energy against its polarisation, in stress-free cells, against alloy films' coercive fields: 4.0 times as large on 9 values (mark 50%). This missed our marks. In clamped AlScN it's 6 times. Films switch by nuclei and moving walls.", "That slope's relative changes, against those of coercive fields: the changes are 39% off; 12 of 14 go the right way. This met our marks.", "Barriers have no measured values. Other dopants weren't checked, nor the effects of vacancies.", "VASP's r²SCAN+rVV10 differs by 1% on 6 barriers (of 228 meV per formula unit on average).", "In undoped crystals, on 24 barriers (of 409 meV per formula unit on average), the differences from the RPA are 3% for r²SCAN+rVV10, 4% for r²SCAN, 8% for PBEsol, 4% for LDA and 2% for HSE06.", "The free path is searched twice, the second time harder, and the lower sound one is kept. ", "Our DFT code warns that the Berry phases' mesh is coarse, but 2×2×4 k-points changed 7 polarisations by 0.2% at most.", "Another quasi-random arrangement of the dopants changed 12 uniform barriers by 4% on average, and 19 meV per formula unit at most."], "starting_state": {"r²SCAN+rVV10": {"a_A": 3.217, "c_A": 5.159, "c_over_a": 1.604, "mean_u": 0.3821, "least_and_most_buckling_of_a_column_A": [0.54, 0.65], "volume_per_cation_site_A3": 23.12, "by_element": {"Zn": {"coordination": 3.9, "bond_A": 1.961, "bader_charge_e": 1.29}, "Li": {"coordination": 4.0, "bond_A": 1.956, "bader_charge_e": 0.89}, "Ga": {"coordination": 4.0, "bond_A": 1.865, "bader_charge_e": 1.91}, "O": {"coordination": 3.9, "bond_A": 1.952, "bader_charge_e": -1.3}}}, "gap_eV": {"r²SCAN+rVV10": 1.1, "HSE06": 2.38}}, "uniform_reversal": {"by the layered hexagonal structure": {"motion": "Each buckled layer flattens, and buckles the other way.", "barrier_meV_per_formula_unit": {"r²SCAN+rVV10": 71.1, "r²SCAN": 81.9, "PBEsol": 84.2, "LDA": 82.7, "HSE06": 92.6}, "polarisation_uC_per_cm2": {"r²SCAN+rVV10": 84.8, "r²SCAN": 84.3, "PBEsol": 85.1, "LDA": 87.5}, "steepest_slope_as_a_field_there_and_back_MV_per_cm": {"r²SCAN+rVV10": [13.8, 12.8], "r²SCAN": [15.4, 14.3], "PBEsol": [15.4, 14.3], "LDA": [15.3, 14.3]}, "reversed_state's_energy_meV_per_formula_unit": {"r²SCAN+rVV10": 0.2, "r²SCAN": 0.4, "PBEsol": 0.5, "LDA": 0.3}, "r²SCAN+rVV10": {"anions'_mean_travel_against_the_cations_A": 1.217, "effective_charge_of_an_anion_over_that_travel_e": -2.01, "images": {"charge_switched_uC_per_cm2": [0.0, 6.4, 14.2, 24.5, 38.5, 57.1, 75.8, 107.5, 129.0, 144.1, 155.2, 163.3, 169.6], "energy_meV_per_formula_unit": [0.0, 5.8, 20.6, 39.9, 58.3, 69.4, 71.5, 68.4, 57.4, 39.4, 20.2, 5.8, 0.2], "largest_force_left_eV_per_A": 0.03}}, "top": {"r²SCAN+rVV10": {"a_A": 3.395, "c_A": 4.431, "c_over_a": 1.305, "mean_u": 0.4889, "least_and_most_buckling_of_a_column_A": [0.04, 0.06], "volume_per_cation_site_A3": 22.11, "by_element": {"Zn": {"coordination": 4.3, "bond_A": 2.016, "bader_charge_e": 1.31}, "Li": {"coordination": 3.9, "bond_A": 2.002, "bader_charge_e": 0.9}, "Ga": {"coordination": 4.6, "bond_A": 1.92, "bader_charge_e": 1.95}, "O": {"coordination": 4.3, "bond_A": 2.004, "bader_charge_e": -1.33}}}, "gap_eV": {"r²SCAN+rVV10": 1.28, "HSE06": 2.52}}}}, "lowest_free_path_found": {"search": "PET-MAD relaxed 10 paths, towards 1 reversed state. The one that was kept, by its r²SCAN+rVV10 top, began as the route by the layered hexagonal structure, taken by single columns. It has 13 high summits in PET-MAD, of which r²SCAN+rVV10 refined 1.", "barrier_meV_per_formula_unit": {"r²SCAN+rVV10": 53.1, "r²SCAN": 48.8, "PBEsol": 48.2, "LDA": 53.3, "HSE06": 42.3}, "r²SCAN+rVV10": {"barrier_eV_per_cell": 2.55, "barrier_over_the_lowest_uniform_one": 0.75, "columns_at_the_top": {"under a fifth of the way": 12, "on their way": 2, "over four fifths of the way": 10}}, "top": {"r²SCAN+rVV10": {"a_A": 3.243, "c_A": 5.167, "c_over_a": 1.593, "mean_u": 0.4845, "least_and_most_buckling_of_a_column_A": [-0.63, 0.64], "volume_per_cation_site_A3": 23.53, "by_element": {"Zn": {"coordination": 3.9, "bond_A": 1.96, "bader_charge_e": 1.29}, "Li": {"coordination": 3.8, "bond_A": 1.94, "bader_charge_e": 0.89}, "Ga": {"coordination": 4.0, "bond_A": 1.861, "bader_charge_e": 1.92}, "O": {"coordination": 3.8, "bond_A": 1.949, "bader_charge_e": -1.31}}}, "gap_eV": {"r²SCAN+rVV10": 1.23, "HSE06": 2.53}}}, "changes": {"from": "ZnO, stress-free", "the barrier to uniform reversal by the layered hexagonal structure, in meV per formula unit": {"r²SCAN+rVV10": -36.5, "r²SCAN": -36.9, "PBEsol": -37.5, "LDA": -41.7, "HSE06": -38.6, "methods_agree_on_the_sign": "yes"}, "the barrier on the lowest free path found, in meV per formula unit": {"r²SCAN+rVV10": -13.8, "r²SCAN": -13.1, "PBEsol": -11.6, "LDA": -13.9, "HSE06": -13.4, "methods_agree_on_the_sign": "yes"}, "the polarisation that reverses by the layered hexagonal structure, in μC/cm²": {"r²SCAN+rVV10": -0.6, "r²SCAN": -0.6, "PBEsol": -0.5, "LDA": -0.8, "methods_agree_on_the_sign": "yes"}}, "r²SCAN+rVV10_structure_at_the_top_by_the_layered_hexagonal_structure": {"cell_A": [[10.184, 0.0, 0.0], [0.0, 11.759, 0.0], [0.0, 0.0, 8.863]], "fractional_positions": {"Zn": "0.0011 0.9977 0.9738; 0.1690 0.2472 0.9738; 0.0006 0.1659 0.2235; 0.1686 0.4161 0.2183; 0.0009 0.9975 0.4731; 0.1694 0.2482 0.4724; 0.0009 0.1652 0.7232; 0.1674 0.4148 0.7276; 0.0012 0.5011 0.9697; 0.1686 0.7524 0.9615; 0.0018 0.6682 0.2234; 0.1712 0.9182 0.2319; 0.0012 0.5005 0.4766; 0.1700 0.7506 0.4857; 0.0017 0.6685 0.7242; 0.1705 0.9181 0.7158; 0.3363 0.9999 0.9705; 0.4987 0.2508 0.9653; 0.3360 0.1634 0.2318; 0.4969 0.4168 0.2152; 0.4989 0.2529 0.4807; 0.3368 0.1645 0.7146; 0.3356 0.5009 0.9498; 0.4983 0.7532 0.9591; 0.4994 0.9187 0.2224; 0.4981 0.7516 0.4870; 0.5010 0.9191 0.7245; 0.8310 0.2449 0.9698; 0.6616 0.1651 0.2151; 0.6624 0.9998 0.4689; 0.8307 0.2463 0.4766; 0.6609 0.1640 0.7308; 0.8331 0.4147 0.7265; 0.6634 0.4978 0.9581; 0.8344 0.7536 0.9706; 0.8301 0.9201 0.2164; 0.6629 0.4984 0.4872; 0.8336 0.7525 0.4765; 0.6664 0.6676 0.7271; 0.8296 0.9210 0.7309", "Li": "0.3359 0.9987 0.4752; 0.4995 0.4150 0.7310; 0.3335 0.6686 0.7336; 0.6645 0.9996 0.9779", "Ga": "0.3337 0.6642 0.2157; 0.3352 0.5024 0.4923; 0.8331 0.4165 0.2212; 0.6664 0.6646 0.2211", "O": "0.0007 0.9992 0.2186; 0.1669 0.2516 0.2196; 0.9993 0.1681 0.4656; 0.1752 0.4236 0.4641; 0.9998 0.9997 0.7172; 0.1652 0.2510 0.7153; 0.0001 0.1672 0.9699; 0.1680 0.4185 0.9689; 0.9939 0.4961 0.2192; 0.1753 0.7450 0.2180; 0.0007 0.6664 0.4624; 0.1673 0.9141 0.4681; 0.9975 0.4990 0.7167; 0.1688 0.7471 0.7197; 0.0003 0.6664 0.9741; 0.1662 0.9154 0.9685; 0.3335 0.0000 0.2095; 0.4983 0.2532 0.2178; 0.3344 0.1681 0.4696; 0.4921 0.4254 0.4582; 0.3350 0.9993 0.7259; 0.5009 0.2544 0.7173; 0.3333 0.1687 0.9656; 0.4981 0.4203 0.9755; 0.3309 0.5058 0.2249; 0.5000 0.7371 0.2179; 0.3347 0.6591 0.4482; 0.4976 0.9118 0.4619; 0.3309 0.5033 0.7075; 0.5016 0.7459 0.7201; 0.3340 0.6645 0.9883; 0.5027 0.9140 0.9733; 0.6661 0.0006 0.2262; 0.8332 0.2581 0.2172; 0.6650 0.1703 0.4628; 0.8320 0.4177 0.4494; 0.6661 0.0007 0.7078; 0.8330 0.2518 0.7188; 0.6653 0.1678 0.9713; 0.8332 0.4175 0.9864; 0.6742 0.5020 0.2177; 0.8261 0.7450 0.2179; 0.6660 0.6644 0.4470; 0.8338 0.9154 0.4651; 0.6714 0.5019 0.7192; 0.8319 0.7480 0.7186; 0.6666 0.6647 0.9892; 0.8333 0.9166 0.9701"}}, "run_times": ["one route's r²SCAN+rVV10 relaxations and elastic bands in our DFT code, with starts and steps from PET-MAD (96 atoms): 540 s on 8 vCPUs (Intel Xeon).", "a search for paths with PET-MAD, and its r²SCAN+rVV10 saddles in our DFT code, 2 runs (96 atoms): 2,252 to 4,653 s each on 16 vCPUs (AMD EPYC, Intel Xeon).", "r²SCAN+rVV10 single points in our DFT code, with a search for lower electronic states and Bader charges (96 atoms): 771 s on 8 vCPUs (Intel Xeon).", "the phases, bands and saddle relaxed again in r²SCAN, in our DFT code, with steps from PET-MAD (96 atoms): 894 s on 8 vCPUs (Intel Xeon).", "r²SCAN single points in our DFT code, with a search for lower electronic states (96 atoms): 159 s on 8 vCPUs (Intel Xeon).", "the phases, bands and saddle relaxed again in PBEsol, in our DFT code, with steps from PET-MAD (96 atoms): 514 s on 8 vCPUs (Intel Xeon).", "PBEsol single points in our DFT code, with a search for lower electronic states (96 atoms): 200 s on 8 vCPUs (AMD EPYC).", "the phases, bands and saddle relaxed again in LDA, in our DFT code, with steps from PET-MAD (96 atoms): 517 s on 8 vCPUs (Intel Xeon).", "LDA single points in our DFT code, with a search for lower electronic states (96 atoms): 83 s on 8 vCPUs (AMD EPYC).", "HSE06 single points in our DFT code, with a search for lower electronic states (96 atoms): 41 s on one H100.", "r²SCAN+rVV10 single points in our DFT code, with a search for lower electronic states and Berry phases (96 atoms): 134 s on 8 vCPUs (AMD EPYC).", "r²SCAN single points in our DFT code, with a search for lower electronic states and Berry phases (96 atoms): 189 s on 8 vCPUs (AMD EPYC 9755).", "PBEsol single points in our DFT code, with a search for lower electronic states and Berry phases (96 atoms): 309 s on 8 vCPUs (Intel Xeon).", "LDA single points in our DFT code, with a search for lower electronic states and Berry phases (96 atoms): 110 s on 8 vCPUs (AMD EPYC)."]}